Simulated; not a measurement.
{"formula": "BaSrSn", "space_group": "Pnma", "property": "band gap", "method": {"name": "HSE06, without phonons or spin–orbit coupling, but for the values that name the coupling", "program": "dft"}, "notes": ["HSE06's band edges were sought on its k-mesh, at points where the ground state's bands lie at or near their edges, and where its own levels pointed to a narrower gap. So a place that symmetry doesn't fix is usually taken from those bands, and is only rough.", "The change that spin–orbit coupling makes to the gap is from HSE06 made self-consistent with it.", "Coordinates of k are in the reciprocal axes of the conventional cell."], "values": {"band_gap_eV": 0.34, "gap_type": "indirect", "valence_top_at": "near k = (0, 0.1, 0)", "conduction_bottom_at": "near k = (0, 0.37, 0)", "least_direct_gap_eV": 0.54, "least_direct_gap_at": "Γ", "band_gap_with_spin_orbit_eV": 0.33, "least_direct_gap_with_spin_orbit_eV": 0.53}, "structure": {"cell": {"a": 8.239, "b": 5.645, "c": 10.618}, "sites": [["Ba", "4c", 0.1676, 0.25, 0.0782], ["Sr", "4c", 0.0168, 0.25, 0.6801], ["Sn", "4c", 0.2336, 0.25, 0.3985]], "relaxed_in": "r²SCAN", "starting_structure": "a calculated one from the Open Quantum Materials Database"}, "ground_state": {"method": "r²SCAN", "program": "dft", "energy_above_hull_meV_per_atom": 73, "band_gap_eV": 0.32, "band_gap_with_spin_orbit_eV": 0.31, "magnetic_order": "none"}, "notes_on_the_results": {"notes": ["At their nearest, the two edges' k-points lie 0.29 Å⁻¹ apart.", "The remaining notes are on the crystal's structure and ground state.", "The crystal lies 73 meV per atom above another structure of this formula, one built by analogy with a form of BaCaSn, in space group Pnma too but with its atoms arranged differently."], "on_the_method": {"known_error": "In our tests on 27 semiconductors to which it gave under 1 eV, HSE06 missed the measured gap by 0.2 eV on average."}}, "run_times": {"this_property": ["HSE06 single point with band energies (12 atoms, 32 k-points, bands at 3 k-points): 28 s on 32 vCPUs (AMD EPYC).", "HSE06 single point with band energies (12 atoms, 12 k-points, bands at 2 k-points): 16 s on 16 vCPUs (AMD EPYC).", "HSE06+SOC single point with band energies (12 atoms, 12 k-points, bands at 2 k-points): 77 s on 32 vCPUs (AMD EPYC).", "Together these used 60 vCPU-minutes."]}}